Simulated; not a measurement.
{"formula": "CsMnI2Cl", "space_group": "P4/mmm", "property": "orbital make-up of the electronic states", "method": {"name": "r²SCAN+U+rVV10 (U = 1.7 eV on Mn), with Löwdin's projections of the states", "program": "our DFT code", "known_error": "In our tests on eleven compounds of Cr to Ni, VASP's U, which acts on other orbitals than our DFT code's, gave the d states 1 to 9 points more of the valence edge, in one made the lowest empty state another band's, and moved the d states' centre up by up to 0.4 eV and the anion's p down by up to 0.6 in the five where those were compared, while another choice of orbitals often changes a share by 10 to 60% of itself."}, "notes": ["Our DFT code projects the states on free atoms' orbitals, made orthogonal by Löwdin's method, and our own script averages over energy, so counts and shares are approximate.", "A shell's centre is the mean energy of the middle 80% of its filled states, over all its element's atoms, and its marks are the means around their 10% and 90% points. Its count includes its share of the bonds, so a formally empty shell has one too.", "Energies are from the valence-band top, and states are counted down to −12 eV, or −17 for Cs 5p, I 5p and Cl 3p. A shell may have gaps between its marks, so its centre is a mean and needn't be a level. Weight in a distant band can pull a mark far out, and the centre too.", "The U lowers the filled states of the shell that it acts on and raises the empty ones, so these figures depend on its size.", "The shares of the highest filled and the lowest empty state are means over any states that are degenerate with them. Those within 0.3 eV can differ, since a flatter band nearby can outweigh that state.", "The empty d shell of Cs isn't projected on, so the other atoms' shares take in part of that weight.", "These states are calculated without spin–orbit coupling, which would split Cs 5p and I 5p.", "The remaining notes are on the crystal's structure and ground state.", "In our tests on five chlorides and bromides, the gap in r²SCAN with a U was up to 1.5 eV too narrow.", "With spin–orbit coupling a gap in r²SCAN+U+rVV10 is usually too narrow, so it needn't be nearer the real one than the gap without.", "r²SCAN+U+rVV10 can choose the wrong magnetic order, or give one to a crystal that really has none."], "caution": "Some of these results are doubtful; see the notes after them.", "values": {"filled_shells": {"Cs 5p": {"electrons_per_atom": 6.0, "centre_eV": -7.07, "lower_mark_eV": -7.2, "upper_mark_eV": -7.0}, "Mn 3d": {"electrons_per_atom": 5.2, "centre_eV": -3.58, "lower_mark_eV": -4.3, "upper_mark_eV": -1.4}, "I 5p": {"electrons_per_atom": 5.6, "centre_eV": -1.21, "lower_mark_eV": -3.2, "upper_mark_eV": -0.4}, "Cl 3p": {"electrons_per_atom": 5.7, "centre_eV": -2.45, "lower_mark_eV": -4.4, "upper_mark_eV": -0.8}}, "shares_within_0.3_eV_of_the_valence_band_top_percent": {"I 5p": 92, "Mn 3d": 4, "Cl 3p": 3, "the rest": 1}, "shares_within_0.3_eV_of_the_conduction_band_bottom_percent": {"I 5p": 3, "Cl 3p": 2, "Mn 3d": 1, "the rest": 94}, "shares_of_the_highest_filled_state_percent": {"I 5p": 100}, "shares_of_the_lowest_empty_state_percent": {"Cl 3p": 1, "Mn 3d": 1, "the rest": 98}}, "structure": {"cell": {"a": 5.887, "c": 5}, "sites": [["Cs", "1a", 0, 0, 0], ["Mn", "1d", 0.5, 0.5, 0.5], ["I", "2e", 0, 0.5, 0.5], ["Cl", "1c", 0.5, 0.5, 0]], "relaxed_in": "r²SCAN+U+rVV10 (U = 1.7 eV on Mn)", "starting_structure": "a calculated one from the Alexandria database"}, "ground_state": {"method": "r²SCAN+U+rVV10", "program": "our DFT code", "energy_above_hull_meV_per_atom": 48, "magnetic_order": "antiferromagnetic"}, "notes_on_the_results": {"notes": ["The highest energy at which Cs 5p holds most of the states is −6.96 eV, and the next band begins 1.75 eV above that.", "The rest of the states lies in shells that aren't named, such as most elements' outer s, or in no orbital, as between the atoms. At the conduction-band bottom it is so large that the named shells are a poor description. Most metals' empty p shells aren't projected on, so their neighbours' counts and shares take in part of that weight.", "The remaining notes are on the crystal's structure and ground state.", "The crystal's relaxation moved far from the starting structure.", "The crystal's relaxation began in space group I4cm with 10 atoms in the primitive cell, and ended within 0.03 Å of the higher symmetry of space group P4/mmm."]}, "run_times": {"this_property": ["Our DFT code, r²SCAN+U+rVV10 single point with density of states (10 atoms, 5×5×5 k-mesh, 10×10×10 k-mesh for the density of states, spin-polarised): 41 s on 16 vCPUs (Intel Xeon)."]}}